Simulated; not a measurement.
{"material": "Si₀.₁₂₅Ge₀.₈₇₅/Al₀.₆₂₅Ga₀.₃₇₅As₀.₈₇₅P₀.₁₂₅ on Ge(110)", "family": "junctions between semiconductors of different families", "design": {"substrate": "Ge", "face": "110", "first": "Si0.125Ge0.875", "second": "Al0.625Ga0.375As0.875P0.125"}, "junction": "Si₀.₁₂₅Ge₀.₈₇₅/Al₀.₆₂₅Ga₀.₃₇₅As₀.₈₇₅P₀.₁₂₅ on Ge(110)", "substrate": "Ge", "face": "110", "method": "VASP. Each layer is strained to the substrate's lattice and relaxed in r²SCAN+rVV10. Its band edges are HSE06's, plus the shift that spin–orbit coupling gives the valence edge in r²SCAN. A superlattice of the two, relaxed in r²SCAN, lines them up. An alloy's conduction edge is the centre of its lowest unfolded valley. Its valence edge comes from the centre of its cell's three top levels, split again by the standard three-band formula, with its parents' calculated splitting under this strain and the cell's own strength of spin–orbit coupling.", "check_against_measurements": {"summary": "Against 14 measured junctions between families, the barrier for holes missed by 0.38 eV on average and by up to 0.75. Ten have germanium or its tin alloy as one side, six of them from one laboratory, and all ten steps came out too large in size. Only two join a III–V to a II–VI, and both came out about 0.2 eV too small. The other two, with silicon and copper chloride, came out 0.6 eV too small, and silicon-rich layers were left out of these rules after that was seen. Ten were measured on (001), where the offset depends on the interface's make-up, and all were calculated on (110). Barriers for electrons missed by 0.34 on average, their changes were no better than predicting none, and the gaps weren't scored.", "properties": {"barrier for holes": {"bar": "missed, with values 0.38 eV off on average against a bar of 0.34, though its error in a change is 0.17 where predicting no change has 0.49", "least_change_taken_as_resolved": "0.65 eV"}}, "failed": {"barrier for electrons": "an error in a change of 0.34 eV, against a bar of 0.17 and 0.33 for predicting no change"}}, "limits": "The atoms are at rest and the interfaces abrupt. Each layer is taken as coherent and uniform, whether or not it could be grown so. This method's gaps are mostly too small, by up to about 0.3 eV in cubic III–V compounds, 0.5 in cubic II–VI ones and 0.9 in ZnO, so it can close a narrow gap that is really open. Real interfaces between families mix and dope each other, which is left out. Against the centre of the top levels in cells of 256 atoms, in r²SCAN without spin–orbit coupling, an alloy's valence edge was mostly within 0.04 eV, but up to 0.12 too low in alloys of very unlike anions, whose highest, partly localised level lay up to 0.18 above it. The small cell also mixes the valleys, so the conduction edge can lie 0.3 eV above the cell's lowest level, and is then uncertain by about 0.1.", "definition": "A barrier is the step in energy that a carrier meets in passing from the first layer into the second, as the mean of the superlattice's two interfaces. For electrons it is the second layer's conduction edge less the first's, and for holes the first layer's valence edge less the second's.", "barriers_eV": {"HSE06": {"electrons": 0.213, "holes": 1.0}, "HSE06 with spin–orbit coupling": {"electrons": 0.213, "holes": 0.986}}, "alignment_as_calculated": "of type I, with both carriers in the first layer, though its smaller barrier is near enough to zero for the method's error to change the type", "first_layer": {"material": "Si0.125Ge0.875", "cell": "one special quasirandom structure of 32 atoms", "unstrained_a_by_Vegards_law_A": 5.623, "mean_strain_in_plane_percent": 0.48, "strain_along_growth_axis_percent": -0.28, "mean_tensile_stress_in_plane_GPa": 0.9, "mean_bond_lengths_A": {"Ge–Ge": 2.45, "Si–Ge": 2.412, "Si–Si": 2.372}, "band_gap_eV": {"HSE06": 0.837, "HSE06 with spin–orbit coupling": 0.767}, "HSE06_valleys_above_conduction_edge_eV": {"L": [0.02, 0.0, 0.09, 0.09], "Δ": [0.16, 0.16, 0.18], "X": [0.32, 0.29, 0.28], "Γ": [0.31]}, "splitting_of_top_two_valence_bands_from_its_parents_under_this_strain_eV": 0.04, "small_cells_own_highest_level_above_the_valence_edge_eV": 0.006, "structure_before_relaxing": {"cell_A": [[7.99, 0.0, 0.0], [0.0, 11.3, 0.0], [0.0, 0.0, 7.929]], "symbols": ["Si", "Si", "Ge", "Ge", "Ge", "Ge", "Ge", "Si", "Ge", "Ge", "Ge", "Ge", "Ge", "Ge", "Ge", "Si", "Ge", "Ge", "Ge", "Ge", "Ge", "Ge", "Ge", "Ge", "Ge", "Ge", "Ge", "Ge", "Ge", "Ge", "Ge", "Ge"], "positions_A": [[0.0, 0.0, 0.991], [0.0, 1.412, 2.973], [1.998, 2.825, 2.973], [1.998, 4.238, 0.991], [0.0, 0.0, 4.956], [0.0, 1.412, 6.938], [1.998, 2.825, 6.938], [1.998, 4.238, 4.956], [0.0, 5.65, 0.991], [0.0, 7.062, 2.973], [1.998, 8.475, 2.973], [1.998, 9.888, 0.991], [0.0, 5.65, 4.956], [0.0, 7.062, 6.938], [1.998, 8.475, 6.938], [1.998, 9.888, 4.956], [3.995, 0.0, 0.991], [3.995, 1.412, 2.973], [5.993, 2.825, 2.973], [5.993, 4.238, 0.991], [3.995, 0.0, 4.956], [3.995, 1.412, 6.938], [5.993, 2.825, 6.938], [5.993, 4.238, 4.956], [3.995, 5.65, 0.991], [3.995, 7.062, 2.973], [5.993, 8.475, 2.973], [5.993, 9.888, 0.991], [3.995, 5.65, 4.956], [3.995, 7.062, 6.938], [5.993, 8.475, 6.938], [5.993, 9.888, 4.956]]}, "structure_after_relaxing": {"cell_A": [[7.99, 0.0, 0.0], [0.0, 11.3, 0.0], [0.0, 0.0, 7.93]], "symbols": ["Si", "Si", "Ge", "Ge", "Ge", "Ge", "Ge", "Si", "Ge", "Ge", "Ge", "Ge", "Ge", "Ge", "Ge", "Si", "Ge", "Ge", "Ge", "Ge", "Ge", "Ge", "Ge", "Ge", "Ge", "Ge", "Ge", "Ge", "Ge", "Ge", "Ge", "Ge"], "positions_A": [[0.005, 0.026, 1.017], [0.008, 1.393, 2.956], [1.965, 2.816, 2.996], [1.993, 4.234, 0.995], [0.028, -0.003, 4.929], [0.009, 1.393, 6.957], [1.991, 2.84, 6.915], [1.989, 4.227, 4.951], [0.005, 5.654, 0.991], [0.009, 7.066, 2.982], [1.994, 8.502, 2.997], [1.966, 9.92, 0.996], [0.028, 5.624, 4.956], [0.009, 7.066, 6.93], [1.989, 8.508, 6.917], [1.993, 9.896, 4.952], [3.99, 0.004, 0.992], [3.986, 1.416, 2.982], [6.024, 2.786, 2.974], [5.997, 4.233, 0.995], [3.967, -0.025, 4.956], [3.985, 1.416, 6.931], [5.997, 2.809, 6.938], [6.002, 4.227, 4.952], [3.99, 5.648, 0.995], [3.986, 7.071, 2.978], [5.997, 8.472, 2.975], [6.024, 9.919, 0.996], [3.968, 5.618, 4.952], [3.986, 7.072, 6.934], [6.002, 8.478, 6.939], [5.997, 9.896, 4.953]]}}, "second_layer": {"material": "Al0.625Ga0.375As0.875P0.125", "cell": "one special quasirandom structure of 32 atoms", "unstrained_a_by_Vegards_law_A": 5.634, "mean_strain_in_plane_percent": 0.28, "strain_along_growth_axis_percent": -0.15, "mean_tensile_stress_in_plane_GPa": 0.5, "mean_bond_lengths_A": {"Al–As": 2.45, "Al–P": 2.392, "Ga–As": 2.451, "Ga–P": 2.395}, "band_gap_eV": {"HSE06": 2.051, "HSE06 with spin–orbit coupling": 1.967}, "HSE06_valleys_above_conduction_edge_eV": {"X": [0.0, 0.0, 0.01], "Δ": [0.09, 0.09, 0.09], "Γ": [0.27], "L": [0.37, 0.38, 0.41, 0.41]}, "splitting_of_top_two_valence_bands_from_its_parents_under_this_strain_eV": 0.022, "small_cells_own_highest_level_above_the_valence_edge_eV": 0.007, "structure_before_relaxing": {"cell_A": [[7.99, 0.0, 0.0], [0.0, 11.3, 0.0], [0.0, 0.0, 7.954]], "symbols": ["Al", "As", "Ga", "As", "Al", "As", "Al", "As", "Al", "As", "Al", "As", "Ga", "As", "Al", "As", "Al", "As", "Ga", "As", "Al", "As", "Ga", "As", "Al", "P", "Ga", "As", "Ga", "P", "Al", "As"], "positions_A": [[0.0, 0.0, 0.994], [0.0, 1.412, 2.983], [1.998, 2.825, 2.983], [1.998, 4.238, 0.994], [0.0, 0.0, 4.971], [0.0, 1.412, 6.96], [1.998, 2.825, 6.96], [1.998, 4.238, 4.971], [0.0, 5.65, 0.994], [0.0, 7.062, 2.983], [1.998, 8.475, 2.983], [1.998, 9.888, 0.994], [0.0, 5.65, 4.971], [0.0, 7.062, 6.96], [1.998, 8.475, 6.96], [1.998, 9.888, 4.971], [3.995, 0.0, 0.994], [3.995, 1.412, 2.983], [5.993, 2.825, 2.983], [5.993, 4.238, 0.994], [3.995, 0.0, 4.971], [3.995, 1.412, 6.96], [5.993, 2.825, 6.96], [5.993, 4.238, 4.971], [3.995, 5.65, 0.994], [3.995, 7.062, 2.983], [5.993, 8.475, 2.983], [5.993, 9.888, 0.994], [3.995, 5.65, 4.971], [3.995, 7.062, 6.96], [5.993, 8.475, 6.96], [5.993, 9.888, 4.971]]}, "structure_after_relaxing": {"cell_A": [[7.99, 0.0, 0.0], [0.0, 11.3, 0.0], [0.0, 0.0, 7.956]], "symbols": ["Al", "As", "Ga", "As", "Al", "As", "Al", "As", "Al", "As", "Al", "As", "Ga", "As", "Al", "As", "Al", "As", "Ga", "As", "Al", "As", "Ga", "As", "Al", "P", "Ga", "As", "Ga", "P", "Al", "As"], "positions_A": [[-0.001, -0.022, 0.996], [0.0, 1.415, 2.984], [2.004, 2.842, 2.984], [2.015, 4.267, 0.994], [-0.001, -0.021, 4.971], [-0.0, 1.413, 6.961], [2.004, 2.836, 6.965], [2.013, 4.263, 4.975], [-0.001, 5.644, 0.995], [0.0, 7.066, 2.98], [2.044, 8.438, 2.988], [2.01, 9.863, 0.994], [-0.001, 5.65, 4.969], [0.0, 7.066, 6.963], [2.044, 8.434, 6.958], [2.01, 9.868, 4.973], [3.996, -0.006, 0.996], [3.995, 1.414, 2.984], [5.986, 2.837, 2.982], [5.976, 4.266, 0.995], [3.996, -0.003, 4.971], [3.993, 1.413, 6.961], [5.985, 2.838, 6.962], [5.978, 4.263, 4.971], [3.996, 5.718, 0.996], [3.996, 7.063, 2.983], [5.947, 8.437, 2.987], [5.98, 9.863, 0.992], [3.996, 5.718, 4.967], [3.995, 7.06, 6.96], [5.946, 8.43, 6.958], [5.98, 9.867, 4.975]]}}, "superlattice_before_relaxing": {"cell_A": [[7.99, 0.0, 0.0], [0.0, 11.3, 0.0], [0.0, 0.0, 31.771]], "symbols": ["Si", "Si", "Ge", "Ge", "Ge", "Ge", "Ge", "Si", "Ge", "Ge", "Ge", "Ge", "Ge", "Ge", "Ge", "Si", "Ge", "Ge", "Ge", "Ge", "Ge", "Ge", "Ge", "Ge", "Ge", "Ge", "Ge", "Ge", "Ge", "Ge", "Ge", "Ge", "Si", "Si", "Ge", "Ge", "Ge", "Ge", "Ge", "Si", "Ge", "Ge", "Ge", "Ge", "Ge", "Ge", "Ge", "Si", "Ge", "Ge", "Ge", "Ge", "Ge", "Ge", "Ge", "Ge", "Ge", "Ge", "Ge", "Ge", "Ge", "Ge", "Ge", "Ge", "Al", "As", "Ga", "As", "Al", "As", "Al", "As", "Al", "As", "Al", "As", "Ga", "As", "Al", "As", "Al", "As", "Ga", "As", "Al", "As", "Ga", "As", "Al", "P", "Ga", "As", "Ga", "P", "Al", "As", "Al", "As", "Ga", "As", "Al", "As", "Al", "As", "Al", "As", "Al", "As", "Ga", "As", "Al", "As", "Al", "As", "Ga", "As", "Al", "As", "Ga", "As", "Al", "P", "Ga", "As", "Ga", "P", "Al", "As"], "positions_A": [[0.005, 0.026, 1.017], [0.008, 1.393, 2.956], [1.965, 2.816, 2.996], [1.993, 4.234, 0.995], [0.028, 11.297, 4.929], [0.009, 1.393, 6.957], [1.991, 2.84, 6.915], [1.989, 4.227, 4.951], [0.005, 5.654, 0.991], [0.009, 7.066, 2.982], [1.994, 8.502, 2.997], [1.966, 9.92, 0.996], [0.028, 5.624, 4.956], [0.009, 7.066, 6.93], [1.989, 8.508, 6.917], [1.993, 9.896, 4.952], [3.99, 0.004, 0.992], [3.986, 1.416, 2.982], [6.024, 2.786, 2.974], [5.997, 4.233, 0.995], [3.967, 11.275, 4.956], [3.985, 1.416, 6.931], [5.997, 2.809, 6.938], [6.002, 4.227, 4.952], [3.99, 5.648, 0.995], [3.986, 7.071, 2.978], [5.997, 8.472, 2.975], [6.024, 9.919, 0.996], [3.968, 5.618, 4.952], [3.986, 7.072, 6.934], [6.002, 8.478, 6.939], [5.997, 9.896, 4.953], [0.005, 0.026, 8.947], [0.008, 1.393, 10.886], [1.965, 2.816, 10.926], [1.993, 4.234, 8.925], [0.028, 11.297, 12.859], [0.009, 1.393, 14.887], [1.991, 2.84, 14.845], [1.989, 4.227, 12.881], [0.005, 5.654, 8.921], [0.009, 7.066, 10.912], [1.994, 8.502, 10.927], [1.966, 9.92, 8.926], [0.028, 5.624, 12.886], [0.009, 7.066, 14.86], [1.989, 8.508, 14.847], [1.993, 9.896, 12.882], [3.99, 0.004, 8.922], [3.986, 1.416, 10.912], [6.024, 2.786, 10.904], [5.997, 4.233, 8.925], [3.967, 11.275, 12.886], [3.985, 1.416, 14.861], [5.997, 2.809, 14.868], [6.002, 4.227, 12.882], [3.99, 5.648, 8.925], [3.986, 7.071, 10.908], [5.997, 8.472, 10.905], [6.024, 9.919, 8.926], [3.968, 5.618, 12.882], [3.986, 7.072, 14.864], [6.002, 8.478, 14.869], [5.997, 9.896, 12.883], [7.989, 11.278, 16.856], [0.0, 1.415, 18.844], [2.004, 2.842, 18.844], [2.015, 4.267, 16.854], [7.989, 11.279, 20.831], [7.99, 1.413, 22.821], [2.004, 2.836, 22.825], [2.013, 4.263, 20.835], [7.99, 5.644, 16.855], [0.0, 7.066, 18.84], [2.044, 8.438, 18.848], [2.01, 9.863, 16.854], [7.989, 5.65, 20.829], [0.0, 7.066, 22.823], [2.044, 8.434, 22.818], [2.01, 9.868, 20.833], [3.996, 11.294, 16.855], [3.995, 1.414, 18.843], [5.986, 2.837, 18.842], [5.976, 4.266, 16.855], [3.996, 11.297, 20.831], [3.993, 1.413, 22.821], [5.985, 2.838, 22.822], [5.978, 4.263, 20.831], [3.996, 5.718, 16.856], [3.996, 7.063, 18.843], [5.947, 8.437, 18.847], [5.98, 9.863, 16.852], [3.996, 5.718, 20.827], [3.995, 7.06, 22.82], [5.946, 8.43, 22.818], [5.98, 9.867, 20.835], [7.989, 11.278, 24.811], [0.0, 1.415, 26.799], [2.004, 2.842, 26.8], [2.015, 4.267, 24.809], [7.989, 11.279, 28.787], [7.99, 1.413, 30.776], [2.004, 2.836, 30.781], [2.013, 4.263, 28.791], [7.99, 5.644, 24.81], [0.0, 7.066, 26.796], [2.044, 8.438, 26.803], [2.01, 9.863, 24.81], [7.989, 5.65, 28.785], [0.0, 7.066, 30.779], [2.044, 8.434, 30.773], [2.01, 9.868, 28.789], [3.996, 11.294, 24.811], [3.995, 1.414, 26.799], [5.986, 2.837, 26.797], [5.976, 4.266, 24.81], [3.996, 11.297, 28.787], [3.993, 1.413, 30.776], [5.985, 2.838, 30.778], [5.978, 4.263, 28.787], [3.996, 5.718, 24.811], [3.996, 7.063, 26.798], [5.947, 8.437, 26.803], [5.98, 9.863, 24.807], [3.996, 5.718, 28.782], [3.995, 7.06, 30.775], [5.946, 8.43, 30.773], [5.98, 9.867, 28.791]]}, "superlattice_after_relaxing": {"cell_A": [[7.99, 0.0, 0.0], [0.0, 11.3, 0.0], [0.0, 0.0, 31.771]], "symbols": ["Si", "Si", "Ge", "Ge", "Ge", "Ge", "Ge", "Si", "Ge", "Ge", "Ge", "Ge", "Ge", "Ge", "Ge", "Si", "Ge", "Ge", "Ge", "Ge", "Ge", "Ge", "Ge", "Ge", "Ge", "Ge", "Ge", "Ge", "Ge", "Ge", "Ge", "Ge", "Si", "Si", "Ge", "Ge", "Ge", "Ge", "Ge", "Si", "Ge", "Ge", "Ge", "Ge", "Ge", "Ge", "Ge", "Si", "Ge", "Ge", "Ge", "Ge", "Ge", "Ge", "Ge", "Ge", "Ge", "Ge", "Ge", "Ge", "Ge", "Ge", "Ge", "Ge", "Al", "As", "Ga", "As", "Al", "As", "Al", "As", "Al", "As", "Al", "As", "Ga", "As", "Al", "As", "Al", "As", "Ga", "As", "Al", "As", "Ga", "As", "Al", "P", "Ga", "As", "Ga", "P", "Al", "As", "Al", "As", "Ga", "As", "Al", "As", "Al", "As", "Al", "As", "Al", "As", "Ga", "As", "Al", "As", "Al", "As", "Ga", "As", "Al", "As", "Ga", "As", "Al", "P", "Ga", "As", "Ga", "P", "Al", "As"], "positions_A": [[0.003, 0.045, 1.041], [0.012, 1.48, 2.933], [1.966, 2.913, 2.998], [1.996, 4.264, 0.954], [0.029, 11.38, 4.909], [0.01, 1.472, 6.94], [1.992, 2.921, 6.918], [1.989, 4.306, 4.955], [0.008, 5.675, 1.03], [0.009, 7.159, 2.975], [1.992, 8.597, 3.005], [1.961, 9.936, 0.96], [0.029, 5.702, 4.942], [0.01, 7.145, 6.917], [1.989, 8.589, 6.918], [1.992, 9.978, 4.96], [3.992, 0.016, 1.041], [3.983, 1.508, 2.972], [6.023, 2.873, 2.973], [5.994, 4.275, 0.965], [3.967, 11.355, 4.943], [3.985, 1.496, 6.92], [5.998, 2.889, 6.94], [6.003, 4.304, 4.952], [3.987, 5.696, 0.976], [3.986, 7.169, 2.943], [5.998, 8.566, 2.978], [6.029, 9.94, 0.958], [3.968, 5.695, 4.918], [3.987, 7.15, 6.911], [6.003, 8.559, 6.941], [5.998, 9.978, 4.959], [0.006, 0.107, 8.928], [0.009, 1.475, 10.859], [1.965, 2.895, 10.929], [1.994, 4.316, 8.928], [0.029, 11.399, 12.832], [0.012, 1.435, 14.888], [2.0, 2.871, 14.797], [1.99, 4.322, 12.877], [0.006, 5.736, 8.911], [0.01, 7.148, 10.901], [1.994, 8.584, 10.931], [1.966, 10.0, 8.928], [0.03, 5.719, 12.876], [0.014, 7.086, 14.896], [1.996, 8.519, 14.78], [1.992, 9.996, 12.878], [3.99, 0.084, 8.911], [3.987, 1.497, 10.897], [6.025, 2.867, 10.909], [5.998, 4.315, 8.928], [3.967, 11.371, 12.874], [3.982, 1.439, 14.895], [5.99, 2.834, 14.821], [6.002, 4.322, 12.883], [3.991, 5.732, 8.912], [3.987, 7.154, 10.9], [5.998, 8.556, 10.914], [6.025, 9.999, 8.93], [3.967, 5.706, 12.875], [3.982, 7.086, 14.905], [5.995, 8.483, 14.809], [5.999, 9.995, 12.888], [7.996, 11.246, 16.857], [-0.001, 1.331, 18.878], [2.002, 2.748, 18.849], [2.007, 4.202, 16.875], [7.989, 11.199, 20.856], [7.991, 1.337, 22.84], [2.002, 2.76, 22.824], [2.013, 4.188, 20.835], [7.99, 5.606, 16.859], [-0.001, 6.985, 18.868], [2.044, 8.347, 18.851], [2.005, 9.816, 16.876], [7.989, 5.575, 20.852], [0.0, 6.997, 22.838], [2.043, 8.363, 22.82], [2.01, 9.791, 20.829], [3.99, 11.258, 16.851], [3.996, 1.331, 18.871], [5.989, 2.751, 18.854], [5.982, 4.199, 16.875], [3.995, 11.218, 20.852], [3.992, 1.339, 22.834], [5.986, 2.76, 22.823], [5.977, 4.189, 20.837], [3.993, 5.653, 16.921], [3.996, 6.982, 18.901], [5.947, 8.354, 18.852], [5.985, 9.822, 16.876], [3.996, 5.643, 20.868], [3.994, 6.992, 22.846], [5.946, 8.358, 22.821], [5.979, 9.792, 20.837], [7.99, 11.206, 24.831], [-0.0, 1.34, 26.825], [2.004, 2.768, 26.788], [2.014, 4.193, 24.801], [7.988, 11.181, 28.802], [7.983, 1.338, 30.792], [1.998, 2.777, 30.778], [2.014, 4.184, 28.774], [7.99, 5.569, 24.816], [0.001, 6.992, 26.8], [2.045, 8.361, 26.791], [2.009, 9.794, 24.807], [7.987, 5.563, 28.782], [-0.001, 7.023, 30.754], [2.042, 8.404, 30.795], [2.013, 9.785, 28.772], [3.995, 11.222, 24.821], [3.995, 1.341, 26.808], [5.986, 2.765, 26.789], [5.976, 4.192, 24.804], [3.998, 11.209, 28.787], [4.001, 1.364, 30.757], [5.991, 2.807, 30.804], [5.977, 4.18, 28.774], [3.995, 5.641, 24.82], [3.994, 6.988, 26.797], [5.945, 8.36, 26.786], [5.98, 9.796, 24.802], [3.998, 5.643, 28.78], [3.995, 7.018, 30.755], [5.947, 8.406, 30.792], [5.977, 9.781, 28.769]]}, "run_times": ["r²SCAN+rVV10 relaxation of a strained layer in VASP, 2 runs (32 atoms): 1,274 to 2,198 s each on 16 vCPUs (AMD EPYC, Intel Xeon).", "r²SCAN and HSE06 levels of a strained layer in VASP, 2 runs (32 atoms): 812 to 4,660 s each on 16 vCPUs (AMD EPYC, Intel Xeon).", "r²SCAN levels of a strained layer, without and with spin–orbit coupling, in VASP, 2 runs (32 atoms): 384 to 1,088 s each on 16 vCPUs (AMD EPYC, Intel Xeon).", "r²SCAN relaxation of the superlattice in VASP (128 atoms): 1,181 s on 60 vCPUs (AMD EPYC)."]}